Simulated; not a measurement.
{"formula": "Rb(HF)(H2PO4)", "space_group": "Pna2_1", "property": "phonon spectrum", "method": {"name": "harmonic phonons by finite displacements in r²SCAN", "program": "The DFT code for the forces and phonopy 4.13 for the interpolation, with our own scripts for the force constants and sums", "known_error": "In our tests of r²SCAN on insulators without moments, the highest optical frequency at Γ, without any longitudinal shift, was typically 1.3% from the measured one (91 crystals) and the entropy at 298 K 1.2% (62), with nine in ten within about 6 and 4%, but one soft polar mode was 30% too low."}, "notes": ["The force constants are from frozen waves at 12 distinct wavevectors, on a superlattice that is at least 18 Å across.", "The LO–TO splitting is from Born charges and ε∞ found by perturbation theory with r²SCAN.", "The optical frequencies at Γ are without the shift of the longitudinal modes.", "The sums over the modes are given whether or not the crystal survives to each temperature, and leave out anharmonicity and thermal expansion.", "An instability between the calculated wavevectors could be missed, as could a weak one to a uniform strain.", "The Debye temperature is that of a Debye spectrum with the same mean frequency, and can lie far from the usual one, which rests on the sound waves.", "The dispersion's lines are in the reciprocal axes of the conventional cell, and run from Γ up to the wave that doubles the primitive cell. A point with * is interpolated, which is least sure for the lowest branches, and can make a real mode imaginary. At ζ = 0 the longitudinal modes have their shift for that direction. Only the lowest and the highest modes are listed, and … stands for the rest.", "Wavevectors q are in the reciprocal axes of the conventional cell.", "The remaining notes are on the crystal's structure and ground state.", "The gap in r²SCAN is typically 20 to 30% too narrow, by our tests."], "caution": "Some of these results are doubtful; see the notes after them.", "structure": {"cell": {"a": 9.032, "b": 4.628, "c": 11.954}, "sites": [["Rb", "4a", 0.1544, 0.1307, 0], ["H", "4a", 0.1025, 0.8644, 0.2923], ["H", "4a", 0.1027, 0.2493, 0.595], ["H", "4a", 0.214, 0.6801, 0.7909], ["P", "4a", 0.0222, 0.4221, 0.2552], ["O", "4a", 0.0249, 0.4695, 0.6421], ["O", "4a", 0.0988, 0.6645, 0.3273], ["O", "4a", 0.1135, 0.673, 0.8292], ["O", "4a", 0.1287, 0.1684, 0.2474], ["F", "4a", 0.1579, 0.0996, 0.5492]], "relaxed_in": "r²SCAN", "starting_structure": "a measured one from the Crystallography Open Database"}, "values": {"has_imaginary_modes": null, "highest_frequency_cm-1": 2930, "optical_frequencies_at_gamma_cm-1": [31, 32, 38, 45, 47, 51, 51, 52, 55, 58, 62, 62, 66, 70, 75, 77, 83, 90, 93, 93, 94, 94, 97, 98, 100, 103, 108, 109, 110, 116, 120, 124, 125, 136, 137, 161, 164, 182, 182, 256, 256, 317, 321, 334, 342, 375, 379, 387, 387, 396, 396, 415, 415, 491, 491, 505, 505, 532, 533, 536, 539, 548, 549, 566, 567, 877, 880, 895, 896, 909, 910, 930, 936, 939, 940, 960, 960, 977, 978, 979, 980, 1003, 1009, 1064, 1070, 1076, 1080, 1081, 1089, 1106, 1107, 1114, 1117, 1137, 1138, 1150, 1171, 1228, 1228, 1247, 1252, 1256, 1261, 1276, 1306, 2300, 2321, 2331, 2354, 2608, 2608, 2680, 2684, 2763, 2775, 2833, 2853], "highest_longitudinal_frequency_at_gamma_cm-1": 2883, "frequencies_at_zone_boundary_cm-1": {"q = (0, 0, 1/2)": [21, 21, 23, 23, 39, 39, 41, 41, 52, 52, 54, 54, 56, 56, 68, 68, 71, 71, 83, 83, 84, 84, 95, 95, 96, 96, 99, 99, 102, 102, 110, 110, 126, 126, 132, 132, 137, 137, 162, 162, 182, 182, 256, 256, 319, 319, 341, 341, 379, 379, 387, 387, 396, 396, 415, 415, 491, 491, 505, 505, 533, 533, 537, 537, 549, 549, 567, 567, 879, 879, 896, 896, 909, 909, 936, 936, 940, 940, 960, 960, 978, 978, 979, 979, 1008, 1008, 1067, 1067, 1081, 1081, 1086, 1086, 1107, 1107, 1115, 1115, 1144, 1144, 1170, 1170, 1228, 1228, 1249, 1249, 1259, 1259, 1305, 1305, 2326, 2326, 2354, 2354, 2608, 2608, 2682, 2682, 2775, 2775, 2843, 2843], "q = (0, 1/2, 1/2)": [21, 21, 46, 46, 47, 47, 54, 54, 58, 58, 62, 62, 65, 65, 68, 68, 74, 74, 79, 79, 87, 87, 88, 88, 93, 93, 103, 103, 117, 117, 119, 119, 125, 125, 127, 127, 167, 167, 206, 206, 232, 232, 254, 254, 313, 313, 314, 314, 359, 359, 390, 390, 403, 403, 408, 408, 493, 493, 514, 514, 522, 522, 527, 527, 566, 566, 589, 589, 882, 882, 883, 883, 893, 893, 906, 906, 957, 957, 966, 966, 993, 993, 1003, 1003, 1067, 1067, 1078, 1078, 1084, 1084, 1106, 1106, 1112, 1112, 1118, 1118, 1141, 1141, 1142, 1142, 1226, 1226, 1246, 1246, 1257, 1257, 1271, 1271, 2318, 2318, 2359, 2359, 2624, 2624, 2657, 2657, 2862, 2862, 2930, 2930], "q = (1/2, 0, 0)": [25, 25, 27, 27, 43, 43, 47, 47, 52, 52, 57, 57, 63, 63, 68, 68, 75, 75, 83, 83, 88, 88, 93, 93, 99, 99, 102, 102, 106, 106, 113, 113, 114, 114, 123, 123, 156, 156, 157, 157, 205, 205, 211, 211, 331, 331, 341, 341, 378, 378, 379, 379, 408, 408, 410, 410, 511, 511, 514, 514, 528, 528, 534, 534, 561, 561, 562, 562, 886, 886, 891, 891, 919, 919, 923, 923, 951, 951, 954, 954, 978, 978, 979, 979, 1040, 1040, 1058, 1058, 1079, 1079, 1092, 1092, 1111, 1111, 1118, 1118, 1138, 1138, 1165, 1165, 1234, 1234, 1242, 1242, 1269, 1269, 1284, 1284, 2312, 2312, 2346, 2346, 2663, 2663, 2681, 2681, 2800, 2800, 2849, 2849], "q = (0, 1/2, 0)": [26, 26, 46, 46, 47, 47, 51, 51, 58, 58, 62, 62, 65, 65, 68, 68, 74, 74, 78, 78, 87, 87, 89, 89, 93, 93, 106, 106, 116, 116, 118, 118, 124, 124, 128, 128, 167, 167, 206, 206, 232, 232, 254, 254, 313, 313, 315, 315, 359, 359, 390, 390, 402, 402, 409, 409, 493, 493, 514, 514, 522, 522, 527, 527, 566, 566, 589, 589, 882, 882, 883, 883, 893, 893, 906, 906, 957, 957, 966, 966, 993, 993, 1003, 1003, 1067, 1067, 1077, 1077, 1084, 1084, 1105, 1105, 1112, 1112, 1119, 1119, 1134, 1134, 1149, 1149, 1226, 1226, 1246, 1246, 1256, 1256, 1272, 1272, 2319, 2319, 2359, 2359, 2624, 2624, 2657, 2657, 2863, 2863, 2930, 2930], "q = (1/2, 0, 1/2)": [32, 32, 32, 32, 42, 42, 42, 42, 55, 55, 55, 55, 63, 63, 63, 63, 79, 79, 79, 79, 91, 91, 91, 91, 101, 101, 101, 101, 109, 109, 109, 109, 119, 119, 119, 119, 156, 156, 156, 156, 208, 208, 208, 208, 336, 336, 336, 336, 379, 379, 379, 379, 409, 409, 409, 409, 513, 513, 513, 513, 530, 530, 530, 530, 561, 561, 561, 561, 888, 888, 888, 888, 921, 921, 921, 921, 952, 952, 952, 952, 979, 979, 979, 979, 1047, 1047, 1047, 1047, 1085, 1085, 1085, 1085, 1112, 1112, 1112, 1112, 1156, 1156, 1156, 1156, 1237, 1237, 1237, 1237, 1278, 1278, 1278, 1278, 2330, 2330, 2330, 2330, 2671, 2671, 2671, 2671, 2819, 2819, 2819, 2819], "q = (1/2, 1/2, 1/2)": [34, 34, 35, 35, 47, 47, 48, 48, 60, 60, 61, 61, 66, 66, 69, 69, 74, 74, 75, 75, 86, 86, 87, 87, 107, 107, 112, 112, 117, 117, 118, 118, 126, 126, 128, 128, 183, 183, 184, 184, 234, 234, 234, 234, 316, 316, 316, 316, 373, 373, 373, 373, 405, 405, 407, 407, 510, 510, 510, 510, 518, 518, 520, 520, 579, 579, 581, 581, 883, 883, 883, 883, 898, 898, 899, 899, 968, 968, 968, 968, 993, 993, 994, 994, 1073, 1073, 1077, 1077, 1093, 1093, 1102, 1102, 1110, 1110, 1112, 1112, 1141, 1141, 1142, 1142, 1234, 1234, 1234, 1234, 1264, 1264, 1269, 1269, 2336, 2336, 2340, 2340, 2636, 2636, 2636, 2636, 2899, 2899, 2904, 2904], "q = (1/2, 1/2, 0)": [35, 35, 40, 40, 44, 44, 51, 51, 57, 57, 57, 57, 68, 68, 69, 69, 70, 70, 78, 78, 87, 87, 89, 89, 105, 105, 112, 112, 116, 116, 121, 121, 125, 125, 128, 128, 183, 183, 184, 184, 234, 234, 234, 234, 315, 315, 317, 317, 373, 373, 373, 373, 406, 406, 406, 406, 510, 510, 510, 510, 518, 518, 519, 519, 579, 579, 580, 580, 883, 883, 883, 883, 898, 898, 899, 899, 968, 968, 968, 968, 994, 994, 994, 994, 1074, 1074, 1076, 1076, 1096, 1096, 1098, 1098, 1111, 1111, 1112, 1112, 1135, 1135, 1148, 1148, 1234, 1234, 1234, 1234, 1263, 1263, 1269, 1269, 2337, 2337, 2338, 2338, 2636, 2636, 2636, 2636, 2896, 2896, 2907, 2907]}, "dispersion_cm-1": {"(ζ, 0, 0)": {"ζ = 0": [0, 0, 0, 31, 32, 38, 45, 47, 51, 51, 52, 56, 58, 62, 63, 66, 70, "…", 2684, 2763, 2833, 2845, 2853], "ζ = 1/4*": [12, 16, 32, 33, 35, 40, 44, 47, 50, 54, 57, 58, 61, 63, 64, "…", 2683, 2773, 2825, 2846, 2852], "ζ = 1/2": [25, 25, 27, 27, 43, 43, 47, 47, 52, 52, 57, 57, 63, 63, 68, 68, 75, 75, 83, 83, 88, 88, 93, 93, 99, 99, 102, 102, 106, 106, "…", 2346, 2346, 2663, 2663, 2681, 2681, 2800, 2800, 2849, 2849]}, "(0, ζ, 0)": {"ζ = 0": [0, 0, 0, 31, 32, 41, 45, 47, 51, 51, 52, 55, 58, 62, 63, 66, 70, "…", 2763, 2772, 2775, 2853, 2883], "ζ = 1/4": [16, 28, 32, 41, 46, 49, 49, 49, 55, 56, 57, 59, 64, 65, 68, "…", 2689, 2811, 2846, 2905, 2906], "ζ = 1/2": [26, 26, 46, 46, 47, 47, 51, 51, 58, 58, 62, 62, 65, 65, 68, 68, 74, 74, 78, 78, 87, 87, 89, 89, 93, 93, 106, 106, 116, 116, "…", 2359, 2359, 2624, 2624, 2657, 2657, 2863, 2863, 2930, 2930]}, "(0, 0, ζ)": {"ζ = 0": [0, 0, 0, 32, 32, 38, 45, 47, 51, 51, 52, 55, 58, 62, 63, 69, 70, "…", 2684, 2775, 2775, 2833, 2853], "ζ = 1/4*": [11, 12, 23, 28, 31, 38, 43, 46, 47, 52, 53, 55, 56, 64, 67, "…", 2681, 2683, 2775, 2775, 2836, 2850], "ζ = 1/2": [21, 21, 23, 23, 39, 39, 41, 41, 52, 52, 54, 54, 57, 57, 68, 68, 71, 71, 83, 83, 84, 84, 95, 95, 96, 96, 99, 99, 102, 102, "…", 2354, 2354, 2608, 2608, 2682, 2682, 2775, 2775, 2843, 2843]}}, "density_of_states": {"bin_width_cm-1": 200, "percent_of_modes": [34, 10, 13, 0, 13, 14, 7, 0, 0, 0, 0, 3, 0, 4, 3]}, "mean_frequency_cm-1": 744, "mean_frequency_by_element_cm-1": {"Rb": 73, "H": 1526, "P": 629, "O": 489, "F": 204}, "debye_temperature_of_the_mean_frequency_K": 1427, "widest_gap_cm-1": 992, "branch_groups": [{"branches": 44, "range_cm-1": [0, 261], "kinetic_energy_percent": {"O": 42, "Rb": 27, "F": 21}}, {"branches": 4, "range_cm-1": [313, 348], "kinetic_energy_percent": {"O": 66, "F": 28}}, {"branches": 8, "range_cm-1": [359, 422], "kinetic_energy_percent": {"O": 80, "F": 11}}, {"branches": 12, "range_cm-1": [491, 589], "kinetic_energy_percent": {"O": 71, "P": 21}}, {"branches": 28, "range_cm-1": [877, 1124], "kinetic_energy_percent": {"H": 55, "O": 32, "P": 12}}, {"branches": 4, "range_cm-1": [1133, 1181], "kinetic_energy_percent": {"O": 51, "P": 33, "H": 16}}, {"branches": 8, "range_cm-1": [1226, 1308], "kinetic_energy_percent": {"H": 89}}, {"branches": 4, "range_cm-1": [2300, 2384], "kinetic_energy_percent": {"H": 92}}, {"branches": 8, "range_cm-1": [2607, 2930], "kinetic_energy_percent": {"H": 93}}], "zero_point_energy_meV_per_atom": 138.4, "vibrational_free_energy_meV_per_atom": {"50 K": 138, "100 K": 135, "200 K": 122, "298 K": 105, "600 K": 24, "1000 K": -128}, "vibrational_entropy_J_per_K_mol_atoms": {"50 K": 3.6, "100 K": 8.2, "200 K": 14.8, "298 K": 19.7, "600 K": 31.1, "1000 K": 41.5}, "isochoric_heat_capacity_J_per_K_mol_atoms": {"50 K": 5.2, "100 K": 8.0, "200 K": 11.2, "298 K": 13.7, "600 K": 18.8, "1000 K": 21.7}, "isochoric_specific_heat_at_298_K_J_per_g_K": 0.676, "mean_on_site_force_constant_N_per_m": {"Rb": 34, "H": 173, "P": 1061, "O": 403, "F": 189}, "rms_displacement_along_one_axis_at_298_K_Å": null, "rms_displacement_along_one_axis_at_0_K_Å": null, "rms_displacement_by_axis_at_298_K_Å": null}, "ground_state": {"method": "r²SCAN", "program": "dft", "energy_above_hull_meV_per_atom": 0, "magnetic_order": "none"}, "notes_on_the_results": {"notes": ["The zone's boundary is listed only where a wave doubles the cell. The softest mode there has 51% of its kinetic energy on Rb, 26% on O, 12% on F and 10% on P.", "A mode at Γ or on the zone's boundary is too soft, beside the calculation's noise, to be sure of its frequency or that it's real, so the displacements are unsettled and may be far off, and the sums at 50 to 200 K are less sure than the rest."]}, "run_times": {"this_property": ["r²SCAN single point (40 atoms, 32 k-points): 47 s on 4 vCPUs (AMD EPYC).", "r²SCAN single point, 390 runs: from 11 s (40 atoms, 32 k-points) to 2.3 min (160 atoms, 8 k-points) on 16 vCPUs, summing to 3.3 h.", "r²SCAN DFPT permittivity and Born charges with their ground state (40 atoms, 24 k-points, further k-points of its own for the field's response): 31 s on 16 vCPUs (AMD EPYC).", "phonopy, phonon spectrum and thermal properties from given force constants (40 atoms): 19 s on 4 vCPUs (Intel Xeon).", "phonopy, phonon density of states from given force constants (40 atoms): 4 s on 4 vCPUs (Intel Xeon).", "phonopy, phonon dispersion from given force constants (40 atoms): 3 s on 4 vCPUs (Intel Xeon).", "Together these used 52 vCPU-hours."]}}